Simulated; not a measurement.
{"formula": "Rb2CuCoBr6", "space_group": "P-1", "property": "effective masses", "method": {"name": "r²SCAN+U+rVV10 without spin–orbit coupling or phonons, as the bare bands' conductivity masses, averaged over each edge's carriers at 300 K", "program": "The DFT code and BoltzTraP2 26.3.1", "known_error": "We have no test on magnets, whose masses depend strongly on the functional and the U."}, "notes": ["A carrier's mass is the harmonic mean over directions.", "The distance to the next band is the least at one k-point, among the states within 0.1 eV of the edge.", "A density-of-states mass is that of one band with both spins which would hold as many carriers.", "The moments are held in their order, which a real crystal may have lost at 300 K. Another order, even of nearly the same energy, can halve or double a heavy mass.", "These masses can depend strongly on the U, and with the same U two codes differed by a quarter in one of our tests. Real carriers in such a crystal may hop as small polarons, which are left out.", "Coordinates of k are in the reciprocal axes of the conventional cell.", "The remaining notes are on the crystal's structure and ground state.", "The crystal's structure is within 0.1 Å of space group I4/m.", "r²SCAN binds monovalent Cu in halides too weakly against divalent Cu and the metal, by 0.3 to 0.5 eV for each Cu atom in our tests against measurement. So it makes the real CuCl, CuBr and CuI unstable, and halides with less Cu too stable.", "r²SCAN+U+rVV10 can choose the wrong magnetic order, or give one to a crystal that really has none.", "With a U, an order of the d orbitals can distort a crystal far more than it really does."], "caution": "Some of these results are doubtful; see the notes after them.", "structure": {"cell": {"a": 7.093, "b": 7.119, "c": 7.47, "alpha": 118.34, "beta": 117.93, "gamma": 90.09}, "sites": [["Rb", "2i", 0.25, 0.7489, 0.4996], ["Cu", "1a", 0, 0, 0], ["Co", "1e", 0.5, 0.5, 0], ["Br", "2i", 0.1937, 0.7167, 0.9958], ["Br", "2i", 0.2765, 0.2743, 0.5529], ["Br", "2i", 0.2838, 0.1959, 0.0014]], "relaxed_in": "r²SCAN+U+rVV10 (U = 2.3 eV on Co)", "starting_structure": "a calculated one from the Alexandria database"}, "values": {"electron_mass_mₑ": 1.7, "electron_masses_by_direction_mₑ": {"at 5° from a": 1.1, "at 5° from b": 1.4, "normal to the ab plane": 13}, "electron_density_of_states_mass_mₑ": 3.8, "effective_density_of_conduction_states_at_300_K_per_cm3": 1.9e+20, "conduction_bottom_at": "near k = (−0.5, 0.01, 0.29)", "distance_to_the_next_conduction_band_of_its_spin_eV": 3.26, "distance_to_the_conduction_bottom_of_the_other_spin_eV": 1.53, "hole_mass_mₑ": 0.96, "hole_masses_by_direction_mₑ": {"normal to the ab plane": 0.47, "at 4° from a": 1.9, "at 4° from b": 2.1}, "hole_density_of_states_mass_mₑ": 1.0, "effective_density_of_valence_states_at_300_K_per_cm3": 2.6e+19, "valence_top_at": "Γ", "distance_to_the_next_valence_band_of_its_spin_eV": 0.34, "distance_to_the_valence_top_of_the_other_spin_eV": 0.24}, "ground_state": {"method": "r²SCAN+U+rVV10", "program": "dft", "energy_above_hull_meV_per_atom": 30, "magnetic_order": "ferrimagnetic", "kind_of_order_is_decided_in_this_method": false}, "notes_on_the_results": {"notes": ["The gap of these bands, 0.54 eV, is well under HSE06's, 1.52, but HSE06 can overstate the gaps of such compounds, so either may be the nearer.", "The real crystal may be a metal, without these band edges.", "The remaining notes are on the crystal's structure and ground state.", "The crystal's relaxation moved far from the starting structure.", "The crystal's relaxation began in space group I4/mmm with 10 atoms in the primitive cell, and didn't keep that symmetry.", "The magnetic order is undecided, since the lowest states are too close to rank with confidence.", "The gap depends on the order: in r²SCAN+U+rVV10 and on the same k-points, another state, with opposed spins and no net moment, has a gap that is 0.23 eV wider.", "The crystal has moments on Cu, which has no U, and in our tests on such compounds the gap in r²SCAN+U+rVV10 was typically a third of HSE06's."]}, "run_times": {"this_property": ["r²SCAN+U+rVV10 single point with band energies, 6 runs (10 atoms, 180 k-points, spin-polarised): from 19 s (bands at 1 k-point) to 58 s (bands at 320 k-points) on 16 vCPUs (Intel Xeon), summing to 3.9 min.", "BoltzTraP2, band interpolation and Boltzmann transport (10 atoms, 6 bands, 626 irreducible k-points): 8 s on 4 vCPUs (AMD EPYC).", "Together these used 63 vCPU-minutes."]}}